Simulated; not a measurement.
{"formula": "CsIrV2O8", "space_group": "P-3", "property": "relaxed structure and formation energy", "method": {"name": "r²SCAN", "program": "our DFT code", "known_error": "On oxides and halides in our tests, it missed measured formation enthalpies by 0.07 eV per atom and volumes by 1% on average. Its competing phases and elements may have used any of our builds. Put on one zero, their energies agreed within 0.13 meV per atom in nine of ten, but about one magnetic run in fifty ended in another state."}, "notes": ["A learned potential took the relaxation's first steps, and DFT finished it. No distortion of lower symmetry was looked for, except any that an order of spins or orbitals brings, so the crystal may be unstable against one.", "The values with spin–orbit coupling rest on a further run, with no atom moved and the spins started along c. All the others leave it out. In our tests on six compounds, our DFT code and VASP differed by 0.01 eV per atom on average in the coupling's effect on the formation energy.", "The hull is built from a list of measured and predicted phases of these elements, in the same method. Most of those were relaxed by a learned potential and then loosely by DFT, which in a few left the potential's cell as it was.", "In our tests the cohesive energies of 22 transition metals missed by 0.4 eV per atom on average, and a compound carries its elements' errors in proportion.", "The states at the Fermi level are averaged over about 0.1 eV.", "A label such as O1 counts that element's sites, in the structure's order.", "The formation energy is relative to bcc Cs, fcc Ir, bcc V and O₂ molecules.", "Our list of phases has no other structure of this formula, so none was compared.", "Without a U, r²SCAN can turn an insulating oxide or halide with moments into a metal.", "The magnetic orders were compared without spin–orbit coupling, which is strong on Ir, and can change which is lowest.", "r²SCAN can give a metal moments that are too large, or that the real one lacks, and can choose the wrong order."], "caution": "Some of these results are doubtful; see the notes after them.", "structure": {"cell": {"a": 5.436, "c": 8.242}, "sites": [["Cs", "1a", 0, 0, 0], ["Ir", "1b", 0, 0, 0.5], ["V", "2d", "1/3", "2/3", 0.2984], ["O", "2d", "1/3", "2/3", 0.1018], ["O", "6g", 0.0969, 0.3225, 0.3635]], "relaxed_in": "r²SCAN", "before_relaxation": {"source": "a calculated one from the Alexandria database", "space_group": "P-3", "cell": {"a": 5.597, "c": 8.439}, "sites": [["Cs", "1a", 0, 0, 0], ["Ir", "1b", 0, 0, 0.5], ["V", "2d", "1/3", "2/3", 0.2995], ["O", "2d", "1/3", "2/3", 0.1029], ["O", "6g", 0.129, 0.322, 0.3653]]}}, "values": {"formation_energy_eV_per_atom": -1.991, "energy_above_hull_meV_per_atom": 54, "cohesive_energy_eV_per_atom": 5.31, "band_gap_eV": 0.0, "states_at_fermi_level_per_eV_per_atom": 0.14, "unenhanced_sommerfeld_coefficient_mJ_per_K2_per_mol_of_atoms": 0.32, "density_g_per_cm3": 4.37, "volume_Å3_per_atom": 17.58, "magnetic_order": "ferromagnetic", "kind_of_order_is_decided_in_this_method": false, "net_moment_μB_per_formula_unit": 2.0, "formation_energy_with_spin_orbit_eV_per_atom": -2.006, "band_gap_with_spin_orbit_eV": 0.0, "states_at_fermi_level_with_spin_orbit_per_eV_per_atom": 0.13, "dimensions_of_bonding": 3, "is_polar": false, "nearest_neighbours_Å": {"V–O": 1.62, "Ir–O": 1.92, "Cs–O": 3.25}, "neighbours": {"Cs": "12 O (6 at 3.25 and 6 at 3.38 Å)", "Ir": "6 O at 1.92 Å [IrO₆ octahedron]", "V": "4 O (1 at 1.62 and 3 at 1.74 Å) [VO₄ tetrahedron]", "O1": "1 V at 1.62 Å and 3 Cs at 3.25 Å", "O2": "1 V at 1.74 Å, 1 Ir at 1.92 Å (V–O–Ir 151°) and 1 Cs at 3.38 Å"}, "shortest_distances_of_other_pairs_Å": {"Ir–V": 3.55, "Cs–V": 3.99}, "lowest_mixture_of_other_formulas": [{"formula": "Cs3V5O14", "space_group": "P31m", "share_of_atoms": 0.458, "formation_energy_eV_per_atom": -2.556, "structure_is_by_analogy": true}, {"formula": "IrO2", "space_group": "P4_2/mnm", "share_of_atoms": 0.25, "formation_energy_eV_per_atom": -0.949, "structure_is_from": "the Materials Project"}, {"formula": "CsV3O8", "space_group": "P2_1/m", "share_of_atoms": 0.25, "formation_energy_eV_per_atom": -2.54, "structure_is_from": "the Materials Project"}, {"formula": "O2", "space_group": "C2/m", "share_of_atoms": 0.042, "formation_energy_eV_per_atom": -0.028, "structure_is_from": "the Materials Project"}], "energy_above_that_mixture_meV_per_atom": 54}, "notes_on_the_results": {"notes": ["Another state ties with parallel spins, which are shown by convention.", "Through its 6 O, Ir shares corners with 6 V. Through its 4 O, V shares corners with 3 Ir. That count leaves out Cs.", "The magnetic order is undecided, since the lowest states are too close to rank with confidence.", "The Ir ions lie on a symmetry axis and, by a rough count from the net moment, may have their d level partly filled, and no run started from a Jahn–Teller distortion that alternates from ion to ion. So r²SCAN could have missed a gap that needs such a distortion, or an order of the orbitals or charges."]}, "run_times": {"relaxation_and_ground_state": ["The learned potential PET-OMat, first guess at the structure, which DFT may not use (12 atoms): 11 s on 4 vCPUs (AMD EPYC).", "Our DFT code, r²SCAN single point, 5 runs (12 atoms): from 11 s (144 k-points, light settings) to 27 s (144 k-points, spin-polarised, light settings) on 4 vCPUs (Intel Xeon), summing to 89 s.", "Our DFT code, r²SCAN single point, 10 runs (spin-polarised): from 6 s (12 atoms, 192 k-points, light settings) to 63 s (48 atoms, 48 k-points, light settings) on 16 vCPUs (Intel Xeon), summing to 4.0 min.", "Our DFT code, r²SCAN relaxation (12 atoms, 192 k-points, spin-polarised, 8 steps): 25 s on 16 vCPUs (Intel Xeon).", "Our DFT code, r²SCAN single point with band energies, 3 runs (12 atoms, 450 k-points, spin-polarised): from 15 s (bands at 30 k-points) to 33 s (bands at 199 k-points) on 16 vCPUs (Intel Xeon), summing to 67 s.", "Our DFT code, r²SCAN single point with density of states (12 atoms, 81 k-points, 648-point k-mesh for the density of states, spin-polarised): 15 s on 16 vCPUs (Intel Xeon).", "Our DFT code, r²SCAN+SOC single point with density of states (12 atoms, 81 k-points, 648-point k-mesh for the density of states): 17 s on 16 vCPUs (AMD EPYC).", "Together these used 1.7 vCPU-hours."]}}